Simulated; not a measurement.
{"subject": "A step of wet etching: the Si–O bond of Si(OSiH₃)₂(OCH₃)–OSiH₃, attacked in water by H₃O⁺ (hydrolysis), with 3 further water molecules", "context": "The cluster is a free molecule that stands for one site of SiO₂, with no lattice to hold it. The etchant is met in acid baths. Clusters and etchants are crossed systematically, so this needn't be a workable etch, and one step's rate isn't a film's etch rate.", "cluster_smiles": "CO[Si:1](O[SiH3])(O[SiH3])[O:2][SiH3]", "etchant_smiles": "[OH3+:3]", "numbered_atoms": "1 is the centre, 2 leaves it, and 3 or an atom like it attacks. Protons on N, O, S and halogens are free to move, so the names are of the starting forms.", "total_charge": 1, "method": {"search": "A learned potential (OrbMol-v2), with a correction for the solvent that we fitted to DFT, searched at random for the complexes, intermediates and saddles, with protons passing directly or by way of the other molecules. It kept only paths on which the named etchant breaks the named bond, though a water may bind the centre too, and which leave the cluster's other bonds whole. So an attack by another of the molecules, on another bond or on a capping group may be faster. Most of that search ran on a quicker network that we taught to copy the potential, which then refined the lowest. All structures are closed shells, so no path by way of radicals, or of the solid's own electrons and holes, was searched.", "structures_and_vibrations": "B3LYP-D4 in PySCF, in a C-PCM continuum of water with SMD's radii (but at least 2 Å for metals), then converged the lowest candidates, followed each saddle downhill to both its ends by relaxations in short steps, and gave the vibrations, by differences of its forces. Its basis is def2-SVP on H to F, and def2-TZVP on heavier atoms without the main groups' f functions, with diffuse functions on N, chalcogens and halogens. Every structure, vibration and energy here is from DFT or beyond. ", "energies": "Final energies are single points by PySCF, in the def2-TZVPD basis with density fitting, in SMD's continuum of water at 25 °C, with SMD18's radii for Br and I and at least 2 Å for each metal. Elements past Kr have def2's scalar-relativistic core potentials, and there is no other relativity, no spin–orbit coupling and no counterpoise correction. The second continuum is C-PCM, with 1.2 times the van der Waals radii (1.32 Å for H, and at least 2.4 Å for metals) and no surface tensions. The values in a vacuum are on the same structures. There most ions with two or more negative charges don't bind their last electrons, which only the basis holds in. CCSD(T) is a composite estimate of its basis limit in a vacuum, with ωB97M-V's solvation energy added: Hartree–Fock in quadruple zeta, MP2's correlation extrapolated from triple and quadruple zeta (both by PySCF), and Psi4's DLPNO-CCSD(T) less its local MP2 in triple zeta, with its normal cut-offs, but for a tight one on pairs and looser ones on triples. The bases are jun-cc-pV(n+d)Z for H, B to F and Al to Cl, cc-pwCVnZ for the d block, and aug-cc-pwCVnZ less its highest diffuse shell for the heavier p block, with core potentials from Cu on. The d block's outer cores and the heavier p block's d shells are correlated, and other cores are frozen. On 14 small reactions of ours, the local approximation was 0.014 eV (0.6% of their mean size) from canonical CCSD(T) on average, and at most 0.04 eV (3%), and bound every complex a little too weakly.", "charges_and_bond_orders": "Charges, Wiberg's bond orders (both in intrinsic atomic orbitals) and frontier levels are ωB97M-V's in SMD. Atoms are numbered by their lines in that point's own structure, and angles are in degrees.", "free_energies": "A free energy adds to each method's energy the zero-point and thermal terms of a rigid rotor and harmonic oscillator, with Grimme's free-rotor entropy for soft modes, at 1 mol/L. Each state is the lowest arrangement that was found for it, with no symmetry number or entropy of conformers, so values are for one bond. Changes of conformer and of hydrogen bonds, the moves of protons away from an intermediate's centre or within the reactants' and products' complexes, and a metal's uptake of water are all taken to be fast.", "barriers_and_rates": "The barrier is the largest rise in free energy along the path, from the separate reactants, their complex, or any intermediate that is reached before that rise's top. B3LYP-D4, with estimated thermal terms, judges which minima off the path are so reached. But where such a minimum seemed deep enough to raise the barrier, and its way in lay within about 30 kJ/mol of that top, ωB97M-V at 25 °C settles it for all methods. Every method's barrier is along the path that is lowest by ωB97M-V, which needn't be its own lowest. Rates are Eyring's, with no tunnelling or recrossing. The continuum is that of pure water at 25 °C at every temperature, which is a rough stand-in for a hot or concentrated bath, and its own entropy is counted in the energy. Bringing molecules together costs a gas's entropy here, so a barrier from the separate reactants probably grows too fast with temperature, by roughly 15 kJ/mol in 100 K, and these rates give no reliable activation energy."}, "known_errors": "These calculations missed their check against measurements, in every method. On 31 measured rates of molecules in water, ωB97M-V's barriers are 13 kJ/mol (17%) off on average, which is over a hundredfold in rate. It orders 49 of 53 clearly different pairs of molecules' rates rightly, but its differences are about as far off as the measured ones are large. Against 19 etch rates of Si, Ge and their compounds, each taken as one site's barrier, it's 27 kJ/mol (30%) off, and orders only 16 of 21 clear pairs rightly, so it doesn't predict selectivities. Its 22 activation energies are 30 kJ/mol (51%) too low on average. No molecule tested an oxidation, fluoride's attack on Si, or any bond of Si or Ge but Si–O, and nothing tested HfO₂, ZrO₂, a low-k film or any III–V compound but AlN. For Si–O bonds, ωB97M-V's barriers are 13 kJ/mol (19%) too high on average for four methylsiloxanes with H₃O⁺ and OH⁻, but 30 (30%) too low against six etch rates of silica. H₃O⁺ has to stay beside the bond, and one of its own few waters attacks, so its barrier is probably higher than in a bath. Water's own path also runs in such a bath, so a barrier above water's doesn't mean that this etchant slows the step. In our own tests, three new searches in place of the one, with an earlier and less thorough way of following them up, moved 102 barriers by 4 kJ/mol (6%) on average, 13 of them by over 10, and by at most 26. Converging and vibrating the structures again in a triple-zeta basis on every atom moved 21 smaller cases' barriers by 1.2 kJ/mol (1.4%) on average, and by at most 4. The forces leave out the grid's response. Adding it, on a finer grid, moved 34 structures' free energies by 0.3 kJ/mol on average (0.4% of a typical barrier), and by at most 3.", "separate_reactants": {"about": "The zero of every level is the cluster alone at 1 mol/L, and the etchant together with its waters at 1 mol/L, each in the continuum.", "cluster": {"centre": "Si3", "centre's_charge": 1.95, "centre's_neighbours": [{"atoms": "Si3–O8", "group": "O(Si), which leaves", "length_ang": 1.622, "bond_order": 0.72, "charge": -1.02, "hydrogen_bonds_accepted": 0}, {"atoms": "Si3–O2", "group": "O(C)", "length_ang": 1.626, "bond_order": 0.74, "charge": -0.76, "hydrogen_bonds_accepted": 0, "angle_from_the_leaving_atom": 110}, {"atoms": "Si3–O4", "group": "O(Si)", "length_ang": 1.621, "bond_order": 0.73, "charge": -1.01, "hydrogen_bonds_accepted": 0, "angle_from_the_leaving_atom": 109}, {"atoms": "Si3–O6", "group": "O(Si)", "length_ang": 1.615, "bond_order": 0.74, "charge": -1.01, "hydrogen_bonds_accepted": 0, "angle_from_the_leaving_atom": 111}], "highest_filled_eV": -10.822, "lowest_empty_eV": 0.774}, "etchant_with_its_waters": {"molecules": "H₃O⁺ + 3 H₂O", "highest_filled_eV": -12.24, "imaginary_modes_counted_as_real_per_cm": ["30i"]}}, "mechanism": "associative: the centre takes a new group, and the bond breaks afterwards", "lowest_path_found": [{"point": "the reactants' complex", "molecules": "Si₄CH₁₂O₄ + H₃O⁺ + 3 H₂O", "free_energy_at_25_C_kJ_per_mol": {"ωB97M-V": 34.7, "PBE0-D3(BJ)": 27.9, "r²SCAN-D4": 29.6, "LC-ωPBE-D3(BJ)": 33.9, "ωB97M-V in C-PCM": 41.0}, "energy_without_thermal_terms_by_ωB97M-V_kJ_per_mol": -38.1, "centre": "Si3", "centre's_charge": 1.93, "centre's_neighbours": [{"atoms": "Si3–O8", "group": "O(Si), which leaves", "length_ang": 1.626, "bond_order": 0.73, "charge": -1.0, "hydrogen_bonds_accepted": 1}, {"atoms": "Si3–O2", "group": "O(C)", "length_ang": 1.629, "bond_order": 0.72, "charge": -0.73, "hydrogen_bonds_accepted": 1, "angle_from_the_leaving_atom": 107}, {"atoms": "Si3–O4", "group": "O(Si)", "length_ang": 1.629, "bond_order": 0.72, "charge": -1.0, "hydrogen_bonds_accepted": 1, "angle_from_the_leaving_atom": 109}, {"atoms": "Si3–O6", "group": "O(Si)", "length_ang": 1.608, "bond_order": 0.76, "charge": -1.0, "hydrogen_bonds_accepted": 0, "angle_from_the_leaving_atom": 110}]}, {"point": "saddle 1", "what": "Between the two ends of its descents, Si3–O12 forms, H29 moves from O11 to O6 and H30 moves from O13 to O11.", "unstable_mode_per_cm": "450i", "that_mode_mostly_changes": ["O11–H29", "O6–H29"], "free_energy_at_25_C_kJ_per_mol": {"ωB97M-V": 88.7, "PBE0-D3(BJ)": 89.2, "r²SCAN-D4": 85.2, "LC-ωPBE-D3(BJ)": 87.3, "ωB97M-V in C-PCM": 92.1}, "energy_without_thermal_terms_by_ωB97M-V_kJ_per_mol": 20.7, "centre": "Si3", "centre's_charge": 1.88, "centre's_neighbours": [{"atoms": "Si3–O8", "group": "O(Si), which leaves", "length_ang": 1.63, "bond_order": 0.73, "charge": -1.01, "hydrogen_bonds_accepted": 0}, {"atoms": "Si3–O2", "group": "O(C)", "length_ang": 1.651, "bond_order": 0.7, "charge": -0.74, "hydrogen_bonds_accepted": 1, "angle_from_the_leaving_atom": 117}, {"atoms": "Si3–O4", "group": "O(Si)", "length_ang": 1.635, "bond_order": 0.71, "charge": -1.0, "hydrogen_bonds_accepted": 0, "angle_from_the_leaving_atom": 123}, {"atoms": "Si3–O6", "group": "OH(Si)", "length_ang": 1.826, "bond_order": 0.46, "charge": -0.88, "hydrogen_bonds_accepted": 0, "angle_from_the_leaving_atom": 93}, {"atoms": "Si3–O12", "group": "OH₂", "length_ang": 1.923, "bond_order": 0.39, "charge": -0.69, "hydrogen_bonds_accepted": 0, "angle_from_the_leaving_atom": 86}], "other_changing_bonds": [{"atoms": "O6–H29", "length_ang": 1.17, "bond_order": 0.45}, {"atoms": "O11–H29", "length_ang": 1.255, "bond_order": 0.38}, {"atoms": "O13–H30", "length_ang": 1.642, "bond_order": 0.14}], "other_imaginary_modes_counted_as_real_per_cm": ["15i"]}, {"point": "intermediate 1", "what": "an adduct", "molecules": "Si₄CH₁₅O₅⁺ + 3 H₂O", "free_energy_at_25_C_kJ_per_mol": {"ωB97M-V": 85.2, "PBE0-D3(BJ)": 88.6, "r²SCAN-D4": 87.7, "LC-ωPBE-D3(BJ)": 84.7, "ωB97M-V in C-PCM": 84.7}, "energy_without_thermal_terms_by_ωB97M-V_kJ_per_mol": 14.7, "note": "It's the same molecule as intermediate 2, but for its conformer and any protons away from the centre, with a like group named as the one that leaves. So no saddle need be crossed between them.", "centre": "Si3", "centre's_charge": 1.88, "centre's_neighbours": [{"atoms": "Si3–O8", "group": "O(Si), which leaves", "length_ang": 1.632, "bond_order": 0.72, "charge": -1.01, "hydrogen_bonds_accepted": 0}, {"atoms": "Si3–O2", "group": "O(C)", "length_ang": 1.641, "bond_order": 0.71, "charge": -0.74, "hydrogen_bonds_accepted": 0, "angle_from_the_leaving_atom": 120}, {"atoms": "Si3–O4", "group": "OH(Si)", "length_ang": 1.928, "bond_order": 0.37, "charge": -0.83, "hydrogen_bonds_accepted": 0, "angle_from_the_leaving_atom": 90}, {"atoms": "Si3–O6", "group": "O(Si)", "length_ang": 1.631, "bond_order": 0.72, "charge": -1.01, "hydrogen_bonds_accepted": 0, "angle_from_the_leaving_atom": 117}, {"atoms": "Si3–O11", "group": "OH₂", "length_ang": 1.821, "bond_order": 0.46, "charge": -0.71, "hydrogen_bonds_accepted": 0, "angle_from_the_leaving_atom": 93}]}, {"point": "intermediate 2", "what": "an adduct", "molecules": "Si₄CH₁₅O₅⁺ + 3 H₂O", "free_energy_at_25_C_kJ_per_mol": {"ωB97M-V": 81.6, "PBE0-D3(BJ)": 84.8, "r²SCAN-D4": 84.2, "LC-ωPBE-D3(BJ)": 80.5, "ωB97M-V in C-PCM": 81.9}, "energy_without_thermal_terms_by_ωB97M-V_kJ_per_mol": 14.4, "note": "It's the same molecule as intermediate 1, but for its conformer and any protons away from the centre, with a like group named as the one that leaves. So no saddle need be crossed between them.", "centre": "Si3", "centre's_charge": 1.88, "centre's_neighbours": [{"atoms": "Si3–O8", "group": "OH(Si), which leaves", "length_ang": 1.941, "bond_order": 0.36, "charge": -0.83, "hydrogen_bonds_accepted": 0}, {"atoms": "Si3–O2", "group": "O(C)", "length_ang": 1.643, "bond_order": 0.71, "charge": -0.73, "hydrogen_bonds_accepted": 0, "angle_from_the_leaving_atom": 82}, {"atoms": "Si3–O4", "group": "O(Si)", "length_ang": 1.632, "bond_order": 0.72, "charge": -1.01, "hydrogen_bonds_accepted": 0, "angle_from_the_leaving_atom": 90}, {"atoms": "Si3–O6", "group": "O(Si)", "length_ang": 1.631, "bond_order": 0.72, "charge": -1.01, "hydrogen_bonds_accepted": 0, "angle_from_the_leaving_atom": 90}, {"atoms": "Si3–O11", "group": "OH₂", "length_ang": 1.81, "bond_order": 0.47, "charge": -0.71, "hydrogen_bonds_accepted": 0, "angle_from_the_leaving_atom": 178}]}, {"point": "saddle 2", "what": "Between the two ends of its descents, Si3–O8 breaks.", "unstable_mode_per_cm": "111i", "that_mode_mostly_changes": ["Si3–O8"], "free_energy_at_25_C_kJ_per_mol": {"ωB97M-V": 82.8, "PBE0-D3(BJ)": 87.1, "r²SCAN-D4": 85.9, "LC-ωPBE-D3(BJ)": 84.4, "ωB97M-V in C-PCM": 84.6}, "energy_without_thermal_terms_by_ωB97M-V_kJ_per_mol": 17.1, "centre": "Si3", "centre's_charge": 1.92, "centre's_neighbours": [{"atoms": "Si3–O8", "group": "OH(Si), which leaves", "length_ang": 2.315, "bond_order": 0.18, "charge": -0.86, "hydrogen_bonds_accepted": 0}, {"atoms": "Si3–O2", "group": "O(C)", "length_ang": 1.627, "bond_order": 0.73, "charge": -0.74, "hydrogen_bonds_accepted": 0, "angle_from_the_leaving_atom": 77}, {"atoms": "Si3–O4", "group": "O(Si)", "length_ang": 1.613, "bond_order": 0.75, "charge": -1.0, "hydrogen_bonds_accepted": 0, "angle_from_the_leaving_atom": 84}, {"atoms": "Si3–O6", "group": "O(Si)", "length_ang": 1.614, "bond_order": 0.75, "charge": -1.0, "hydrogen_bonds_accepted": 0, "angle_from_the_leaving_atom": 84}, {"atoms": "Si3–O12", "group": "OH₂", "length_ang": 1.743, "bond_order": 0.53, "charge": -0.72, "hydrogen_bonds_accepted": 0, "angle_from_the_leaving_atom": 179}], "other_imaginary_modes_counted_as_real_per_cm": ["16i"]}, {"point": "the products' complex", "molecules": "Si₃CH₁₀O₄ + SiH₄O + H₃O⁺ + 2 H₂O", "energy_without_thermal_terms_by_ωB97M-V_kJ_per_mol": -22.4, "centre": "Si3", "centre's_charge": 1.95, "centre's_neighbours": [{"atoms": "Si3–O8", "group": "OH(Si), which leaves", "length_ang": 3.511, "bond_order": 0, "charge": -0.88, "hydrogen_bonds_accepted": 1}, {"atoms": "Si3–O2", "group": "O(C)", "length_ang": 1.652, "bond_order": 0.67, "charge": -0.72, "hydrogen_bonds_accepted": 1}, {"atoms": "Si3–O4", "group": "O(Si)", "length_ang": 1.612, "bond_order": 0.75, "charge": -1.01, "hydrogen_bonds_accepted": 0}, {"atoms": "Si3–O6", "group": "O(Si)", "length_ang": 1.613, "bond_order": 0.74, "charge": -1.01, "hydrogen_bonds_accepted": 0}, {"atoms": "Si3–O11", "group": "OH", "length_ang": 1.625, "bond_order": 0.77, "charge": -0.9, "hydrogen_bonds_accepted": 1}]}], "barrier": {"range_over_the_methods_kJ_per_mol": 6.2, "that_range_as_percent_of_ωB97M-V's_barrier": 7, "by_ωB97M-V_it_runs": "from the separate reactants to saddle 1", "its_parts_by_ωB97M-V_kJ_per_mol": {"energy_in_a_vacuum": -20.3, "the_continuum": 41.0, "zero_point_energy": 5.3, "thermal_enthalpy": -5.1, "minus_T_times_entropy": 67.8}, "the_same_rise_by_the_structures'_B3LYP-D4_kJ_per_mol": 95.5}, "rates": [{"celsius": 25, "barrier_by_ωB97M-V_kJ_per_mol": 88.7, "log10_of_the_rate_per_second_with_1_mol_per_L_of_etchant": {"ωB97M-V": -2.7, "PBE0-D3(BJ)": -2.8, "r²SCAN-D4": -2.3, "LC-ωPBE-D3(BJ)": -2.5, "ωB97M-V in C-PCM": -3.3}, "log10_of_the_dilute_rate_constant_from_the_separate_reactants_by_ωB97M-V_L_per_mol_s": -2.7}, {"celsius": 80, "barrier_by_ωB97M-V_kJ_per_mol": 100.4, "log10_of_the_rate_per_second_with_1_mol_per_L_of_etchant": {"ωB97M-V": -2.0, "PBE0-D3(BJ)": -2.1, "r²SCAN-D4": -1.5, "LC-ωPBE-D3(BJ)": -1.8, "ωB97M-V in C-PCM": -2.5}}, {"celsius": 160, "barrier_by_ωB97M-V_kJ_per_mol": 117.0, "log10_of_the_rate_per_second_with_1_mol_per_L_of_etchant": {"ωB97M-V": -1.1, "PBE0-D3(BJ)": -1.2, "r²SCAN-D4": -0.7, "LC-ωPBE-D3(BJ)": -1.0, "ωB97M-V in C-PCM": -1.6}}], "another_path": {"mechanism": "associative: the centre takes a new group, and the bond breaks afterwards", "points": ["the reactants' complex", {"point": "saddle 3", "what": "Between the two ends of its descents, Si3–O12 forms and H30 moves from O11 to O2.", "unstable_mode_per_cm": "163i", "that_mode_mostly_changes": ["O11–H30", "Si3–O12", "O2–H30"], "free_energy_at_25_C_kJ_per_mol": {"ωB97M-V": 77.7, "PBE0-D3(BJ)": 80.4, "r²SCAN-D4": 77.8, "LC-ωPBE-D3(BJ)": 77.8, "ωB97M-V in C-PCM": 79.5}, "energy_without_thermal_terms_by_ωB97M-V_kJ_per_mol": 8.3, "centre": "Si3", "centre's_charge": 1.91, "centre's_neighbours": [{"atoms": "Si3–O8", "group": "O(Si), which leaves", "length_ang": 1.613, "bond_order": 0.75, "charge": -1.0, "hydrogen_bonds_accepted": 0}, {"atoms": "Si3–O2", "group": "OH(C)", "length_ang": 1.756, "bond_order": 0.51, "charge": -0.6, "hydrogen_bonds_accepted": 0, "angle_from_the_leaving_atom": 94}, {"atoms": "Si3–O4", "group": "O(Si)", "length_ang": 1.615, "bond_order": 0.75, "charge": -1.0, "hydrogen_bonds_accepted": 0, "angle_from_the_leaving_atom": 120}, {"atoms": "Si3–O6", "group": "O(Si)", "length_ang": 1.62, "bond_order": 0.73, "charge": -1.01, "hydrogen_bonds_accepted": 0, "angle_from_the_leaving_atom": 119}, {"atoms": "Si3–O12", "group": "OH₂", "length_ang": 2.243, "bond_order": 0.23, "charge": -0.72, "hydrogen_bonds_accepted": 0, "angle_from_the_leaving_atom": 86}], "other_changing_bonds": [{"atoms": "O2–H30", "length_ang": 1.119, "bond_order": 0.49}, {"atoms": "O11–H30", "length_ang": 1.307, "bond_order": 0.33}]}, {"point": "intermediate 3", "what": "an adduct", "molecules": "Si₄CH₁₅O₅⁺ + 3 H₂O", "free_energy_at_25_C_kJ_per_mol": {"ωB97M-V": 63.4, "PBE0-D3(BJ)": 66.7, "r²SCAN-D4": 65.5, "LC-ωPBE-D3(BJ)": 63.1, "ωB97M-V in C-PCM": 66.3}, "energy_without_thermal_terms_by_ωB97M-V_kJ_per_mol": -7.2, "centre": "Si3", "centre's_charge": 1.89, "centre's_neighbours": [{"atoms": "Si3–O8", "group": "O(Si), which leaves", "length_ang": 1.632, "bond_order": 0.71, "charge": -1.01, "hydrogen_bonds_accepted": 0}, {"atoms": "Si3–O2", "group": "OH(C)", "length_ang": 1.901, "bond_order": 0.39, "charge": -0.56, "hydrogen_bonds_accepted": 0, "angle_from_the_leaving_atom": 86}, {"atoms": "Si3–O4", "group": "O(Si)", "length_ang": 1.63, "bond_order": 0.71, "charge": -1.01, "hydrogen_bonds_accepted": 0, "angle_from_the_leaving_atom": 122}, {"atoms": "Si3–O6", "group": "O(Si)", "length_ang": 1.625, "bond_order": 0.73, "charge": -1.01, "hydrogen_bonds_accepted": 0, "angle_from_the_leaving_atom": 120}, {"atoms": "Si3–O10", "group": "OH₂", "length_ang": 1.859, "bond_order": 0.43, "charge": -0.71, "hydrogen_bonds_accepted": 0, "angle_from_the_leaving_atom": 90}]}, {"point": "saddle 4", "what": "Between the two ends of its descents, H28 moves from O12 to O10 and H32 moves from O10 to O4.", "unstable_mode_per_cm": "153i", "that_mode_mostly_changes": ["O4–H32", "O12–H28", "O10–H32"], "free_energy_at_25_C_kJ_per_mol": {"ωB97M-V": 95.2, "PBE0-D3(BJ)": 99.2, "r²SCAN-D4": 92.4, "LC-ωPBE-D3(BJ)": 97.7, "ωB97M-V in C-PCM": 99.1}, "energy_without_thermal_terms_by_ωB97M-V_kJ_per_mol": 18.3, "centre": "Si3", "centre's_charge": 1.87, "centre's_neighbours": [{"atoms": "Si3–O8", "group": "O(Si), which leaves", "length_ang": 1.642, "bond_order": 0.69, "charge": -1.01, "hydrogen_bonds_accepted": 0}, {"atoms": "Si3–O2", "group": "OH(C)", "length_ang": 1.983, "bond_order": 0.35, "charge": -0.55, "hydrogen_bonds_accepted": 0, "angle_from_the_leaving_atom": 86}, {"atoms": "Si3–O4", "group": "O(Si)", "length_ang": 1.792, "bond_order": 0.5, "charge": -0.93, "hydrogen_bonds_accepted": 1, "angle_from_the_leaving_atom": 92}, {"atoms": "Si3–O6", "group": "O(Si)", "length_ang": 1.638, "bond_order": 0.7, "charge": -1.01, "hydrogen_bonds_accepted": 0, "angle_from_the_leaving_atom": 118}, {"atoms": "Si3–O12", "group": "OH", "length_ang": 1.643, "bond_order": 0.77, "charge": -0.9, "hydrogen_bonds_accepted": 1, "angle_from_the_leaving_atom": 122}], "other_changing_bonds": [{"atoms": "O4–H32", "length_ang": 1.313, "bond_order": 0.32}, {"atoms": "O10–H32", "length_ang": 1.124, "bond_order": 0.5}, {"atoms": "O12–H28", "length_ang": 1.891, "bond_order": 0.07}]}, {"point": "intermediate 4", "what": "an adduct", "molecules": "Si₄CH₁₅O₅⁺ + 3 H₂O", "free_energy_at_25_C_kJ_per_mol": {"ωB97M-V": 80.9, "PBE0-D3(BJ)": 86.3, "r²SCAN-D4": 82.6, "LC-ωPBE-D3(BJ)": 83.1, "ωB97M-V in C-PCM": 81.9}, "energy_without_thermal_terms_by_ωB97M-V_kJ_per_mol": 6.5, "note": "It's the same molecule as intermediate 5, but for its conformer and any protons away from the centre, with a like group named as the one that leaves. So no saddle need be crossed between them.", "centre": "Si3", "centre's_charge": 1.88, "centre's_neighbours": [{"atoms": "Si3–O8", "group": "O(Si), which leaves", "length_ang": 1.641, "bond_order": 0.69, "charge": -1.01, "hydrogen_bonds_accepted": 0}, {"atoms": "Si3–O2", "group": "OH(C)", "length_ang": 1.888, "bond_order": 0.41, "charge": -0.56, "hydrogen_bonds_accepted": 0, "angle_from_the_leaving_atom": 89}, {"atoms": "Si3–O4", "group": "OH(Si)", "length_ang": 1.885, "bond_order": 0.4, "charge": -0.83, "hydrogen_bonds_accepted": 0, "angle_from_the_leaving_atom": 87}, {"atoms": "Si3–O6", "group": "O(Si)", "length_ang": 1.629, "bond_order": 0.71, "charge": -1.01, "hydrogen_bonds_accepted": 0, "angle_from_the_leaving_atom": 119}, {"atoms": "Si3–O12", "group": "OH", "length_ang": 1.632, "bond_order": 0.79, "charge": -0.91, "hydrogen_bonds_accepted": 0, "angle_from_the_leaving_atom": 121}]}, {"point": "intermediate 5", "what": "an adduct", "molecules": "Si₄CH₁₅O₅⁺ + 3 H₂O", "free_energy_at_25_C_kJ_per_mol": {"ωB97M-V": 76.0, "PBE0-D3(BJ)": 81.0, "r²SCAN-D4": 77.4, "LC-ωPBE-D3(BJ)": 77.5, "ωB97M-V in C-PCM": 75.0}, "energy_without_thermal_terms_by_ωB97M-V_kJ_per_mol": 4.7, "note": "It's the same molecule as intermediate 4, but for its conformer and any protons away from the centre, with a like group named as the one that leaves. So no saddle need be crossed between them.", "centre": "Si3", "centre's_charge": 1.88, "centre's_neighbours": [{"atoms": "Si3–O8", "group": "OH(Si), which leaves", "length_ang": 1.896, "bond_order": 0.4, "charge": -0.84, "hydrogen_bonds_accepted": 0}, {"atoms": "Si3–O2", "group": "OH(C)", "length_ang": 1.874, "bond_order": 0.41, "charge": -0.56, "hydrogen_bonds_accepted": 0, "angle_from_the_leaving_atom": 177}, {"atoms": "Si3–O4", "group": "O(Si)", "length_ang": 1.632, "bond_order": 0.72, "charge": -1.01, "hydrogen_bonds_accepted": 0, "angle_from_the_leaving_atom": 91}, {"atoms": "Si3–O6", "group": "O(Si)", "length_ang": 1.642, "bond_order": 0.68, "charge": -1.01, "hydrogen_bonds_accepted": 0, "angle_from_the_leaving_atom": 86}, {"atoms": "Si3–O12", "group": "OH", "length_ang": 1.63, "bond_order": 0.79, "charge": -0.91, "hydrogen_bonds_accepted": 0, "angle_from_the_leaving_atom": 93}]}, {"point": "saddle 5", "what": "Between the two ends of its descents, Si3–O8 breaks and H29 moves from O2 to O10.", "unstable_mode_per_cm": "439i", "that_mode_mostly_changes": ["O2–H29", "O10–H29"], "free_energy_at_25_C_kJ_per_mol": {"ωB97M-V": 84.1, "PBE0-D3(BJ)": 83.9, "r²SCAN-D4": 80.4, "LC-ωPBE-D3(BJ)": 83.1, "ωB97M-V in C-PCM": 88.2}, "energy_without_thermal_terms_by_ωB97M-V_kJ_per_mol": 15.1, "centre": "Si3", "centre's_charge": 1.89, "centre's_neighbours": [{"atoms": "Si3–O8", "group": "OH(Si), which leaves", "length_ang": 2.068, "bond_order": 0.3, "charge": -0.84, "hydrogen_bonds_accepted": 0}, {"atoms": "Si3–O2", "group": "O(C)", "length_ang": 1.756, "bond_order": 0.53, "charge": -0.63, "hydrogen_bonds_accepted": 1, "angle_from_the_leaving_atom": 178}, {"atoms": "Si3–O4", "group": "O(Si)", "length_ang": 1.625, "bond_order": 0.73, "charge": -1.01, "hydrogen_bonds_accepted": 0, "angle_from_the_leaving_atom": 87}, {"atoms": "Si3–O6", "group": "O(Si)", "length_ang": 1.638, "bond_order": 0.69, "charge": -1.0, "hydrogen_bonds_accepted": 0, "angle_from_the_leaving_atom": 82}, {"atoms": "Si3–O11", "group": "OH", "length_ang": 1.65, "bond_order": 0.74, "charge": -0.86, "hydrogen_bonds_accepted": 1, "angle_from_the_leaving_atom": 86}], "other_changing_bonds": [{"atoms": "O2–H29", "length_ang": 1.211, "bond_order": 0.4}, {"atoms": "O10–H29", "length_ang": 1.197, "bond_order": 0.43}]}, "the products' complex"], "barrier_at_25_C_kJ_per_mol": {"ωB97M-V": 95.2, "PBE0-D3(BJ)": 99.2, "r²SCAN-D4": 92.4, "LC-ωPBE-D3(BJ)": 97.7, "ωB97M-V in C-PCM": 99.1}}, "net_reaction": {"about": "That bond's reaction with the neutral reagent, between separate molecules in the continuum with no explicit water, each at 1 mol/L but for water, which is pure. Against eight measured equilibria, ωB97M-V's net reactions are 28 kJ/mol (109%) too favourable for the four in which HF replaces a borate's OH, and 6 (47%) off on average for the rest.", "smiles": "CO[Si](O[SiH3])(O[SiH3])O[SiH3] + O >> CO[Si](O)(O[SiH3])O[SiH3] + O[SiH3]", "free_energy_at_25_C_kJ_per_mol": {"ωB97M-V": 5.5, "PBE0-D3(BJ)": 6.6, "r²SCAN-D4": 4.6, "LC-ωPBE-D3(BJ)": 8.7, "CCSD(T)": 7.6, "ωB97M-V in C-PCM": 5.8}, "energy_without_thermal_terms_by_ωB97M-V_kJ_per_mol": 20.3}, "other_saddles_or_held_points": {"about": "These are the structures' own B3LYP-D4 energies, with no thermal terms, above the reactants' complex. None is on the paths above.", "list": [{"between": ["the reactants' complex", "intermediate 2"], "is_a_saddle": true, "energy_kJ_per_mol": 74.0, "changing_bonds_ang": ["Si–O 1.95", "O–H 1.19", "O–H 1.24"]}, {"between": ["intermediate 5", "intermediate 3"], "is_a_saddle": true, "energy_kJ_per_mol": 81.3, "changing_bonds_ang": ["O–H 1.27", "O–H 1.15", "O–H 1.86"]}]}, "starts_in_the_search": 9414, "series": ["Si(OSiH₃)₂R–OSiH₃, in which what changes is the group R on the centre", "Si(OSiH₃)₂(OCH₃)–OSiH₃ with each etchant"], "structures_ang": {"the separate cluster": ["C -2.039 -2.086 0.802", "O -0.681 -1.730 1.078", "Si 0.052 -0.384 0.533", "O -0.787 0.929 0.980", "Si -1.708 2.225 0.551", "O 1.518 -0.348 1.210", "Si 3.153 -0.297 0.998", "O 0.167 -0.427 -1.084", "Si 0.552 0.275 -2.524", "H -2.269 -3.006 1.355", "H -2.183 -2.268 -0.276", "H -2.727 -1.289 1.127", "H -3.085 2.027 1.058", "H -1.120 3.444 1.151", "H -1.728 2.349 -0.927", "H 3.459 -0.182 -0.449", "H 3.746 -1.539 1.543", "H 3.686 0.878 1.723", "H 1.116 1.626 -2.289", "H 1.551 -0.574 -3.213", "H -0.674 0.378 -3.347"], "the reactants' complex": ["C 0.256 0.318 -2.724", "O 0.527 0.600 -1.341", "Si 0.647 -0.503 -0.148", "O -0.806 -1.198 0.094", "Si -1.476 -2.476 0.933", "O 1.755 -1.617 -0.493", "Si 2.308 -3.072 -1.039", "O 1.076 0.312 1.193", "Si 2.467 0.939 1.874", "O -1.246 1.218 2.638", "O -2.143 2.454 0.565", "O -0.008 3.194 -0.637", "O -2.920 0.495 -0.915", "H 0.973 -0.420 -3.114", "H -0.769 -0.064 -2.842", "H 0.361 1.257 -3.282", "H -0.456 -3.538 1.081", "H -2.631 -2.956 0.147", "H -1.914 -1.992 2.262", "H 3.310 -2.822 -2.100", "H 2.931 -3.794 0.092", "H 1.174 -3.855 -1.582", "H 3.170 1.764 0.865", "H 3.333 -0.174 2.321", "H 2.037 1.764 3.021", "H -1.817 0.489 2.930", "H -1.837 1.979 1.420", "H -0.450 0.789 2.266", "H -1.288 2.815 0.115", "H -2.495 1.716 -0.053", "H 0.318 2.305 -0.914", "H 0.674 3.551 -0.047", "H -2.216 -0.157 -0.725", "H -2.845 0.678 -1.865"], "saddle 1": ["C -0.811 -1.687 -1.400", "O -0.495 -1.317 -0.052", "Si -0.145 0.216 0.452", "O -1.097 1.456 -0.028", "Si -2.254 2.534 0.448", "O 0.968 0.556 -0.955", "Si 0.815 1.830 -2.050", "O 1.044 0.375 1.556", "Si 2.526 1.029 1.859", "O -3.569 -1.199 1.363", "O 2.738 -1.069 -1.278", "O -1.324 -0.053 1.949", "O 1.819 -2.901 0.376", "H -1.262 -2.687 -1.373", "H 0.095 -1.715 -2.023", "H -1.531 -0.981 -1.841", "H -2.393 3.521 -0.646", "H -3.542 1.835 0.664", "H -1.834 3.214 1.695", "H 1.992 1.688 -2.937", "H -0.429 1.696 -2.835", "H 0.865 3.123 -1.340", "H 2.735 2.235 1.023", "H 3.579 0.030 1.566", "H 2.571 1.398 3.292", "H 2.746 -1.387 -2.195", "H -3.457 -1.801 0.609", "H -4.178 -0.513 1.044", "H 1.821 -0.223 -1.140", "H 2.488 -1.858 -0.702", "H -0.924 -0.470 2.730", "H -2.197 -0.533 1.747", "H 1.733 -3.808 0.045", "H 0.909 -2.536 0.378"], "intermediate 1": ["C -1.301 -0.913 2.491", "O -0.820 -0.980 1.152", "Si -0.138 0.152 0.179", "O -0.564 -1.137 -1.191", "Si -1.412 -2.578 -0.894", "O -1.017 1.292 -0.589", "Si -2.177 1.534 -1.732", "O 1.441 0.055 -0.222", "Si 2.737 -0.906 -0.527", "O 0.611 -0.710 -3.412", "O 0.172 1.309 1.550", "O 2.019 0.617 3.246", "O 0.546 3.811 0.969", "H -0.471 -0.794 3.202", "H -1.821 -1.858 2.701", "H -2.007 -0.078 2.616", "H -0.644 -3.486 -0.022", "H -1.533 -3.178 -2.244", "H -2.754 -2.279 -0.363", "H -3.310 0.603 -1.517", "H -2.641 2.932 -1.600", "H -1.615 1.321 -3.088", "H 3.508 -1.085 0.728", "H 3.585 -0.238 -1.540", "H 2.301 -2.231 -1.028", "H -0.118 -1.001 -2.107", "H 0.022 -0.251 -4.034", "H 0.887 -1.519 -3.871", "H 0.888 1.045 2.216", "H 0.314 2.283 1.302", "H 2.715 0.093 2.816", "H 1.656 0.032 3.931", "H -0.263 4.219 0.619", "H 1.204 3.922 0.263"], "intermediate 2": ["C 0.751 -0.071 2.524", "O -0.103 -0.075 1.386", "Si 0.226 0.017 -0.221", "O 0.207 1.459 -0.984", "Si -0.586 2.901 -1.045", "O 0.354 -1.342 -1.113", "Si -0.307 -2.828 -1.371", "O -1.709 -0.075 -0.343", "Si -2.732 -0.195 1.006", "O 3.318 -2.018 0.677", "O 2.027 0.105 -0.059", "O 3.070 2.300 0.839", "O -2.630 0.010 -2.721", "H 1.342 0.855 2.572", "H 0.112 -0.134 3.416", "H 1.433 -0.934 2.509", "H -1.682 2.839 -2.040", "H 0.393 3.937 -1.446", "H -1.146 3.227 0.289", "H -1.326 -2.747 -2.445", "H 0.781 -3.742 -1.784", "H -0.940 -3.326 -0.127", "H -2.616 0.998 1.865", "H -4.084 -0.234 0.397", "H -2.491 -1.450 1.742", "H 3.395 -2.655 -0.052", "H -2.121 -0.040 -1.282", "H 2.829 -2.491 1.370", "H 2.448 0.953 0.304", "H 2.541 -0.716 0.238", "H 3.065 2.996 0.162", "H 2.535 2.657 1.567", "H -3.011 -0.840 -2.994", "H -3.343 0.659 -2.836"], "saddle 2": ["C 2.400 -0.504 -1.012", "O 0.983 -0.459 -0.837", "Si 0.122 0.333 0.294", "O -0.797 1.562 -0.206", "Si -1.740 2.095 -1.453", "O -0.325 -0.481 1.614", "Si -0.796 -1.957 2.183", "O -1.470 -0.971 -0.767", "Si -1.045 -2.008 -2.004", "O 2.368 3.281 -0.146", "O 3.003 0.227 2.667", "O 1.345 1.301 1.072", "O -3.981 -0.865 0.028", "H 2.803 0.498 -1.222", "H 2.605 -1.162 -1.867", "H 2.894 -0.912 -0.116", "H -3.152 1.720 -1.215", "H -1.617 3.570 -1.484", "H -1.270 1.523 -2.735", "H -2.274 -2.047 2.186", "H -0.289 -2.068 3.569", "H -0.223 -3.037 1.348", "H -2.295 -2.691 -2.424", "H -0.498 -1.261 -3.156", "H -0.078 -3.025 -1.537", "H 1.715 3.981 -0.310", "H 2.675 3.012 -1.028", "H -2.426 -0.931 -0.466", "H 2.580 -0.053 3.495", "H 3.359 -0.589 2.277", "H 2.018 0.868 1.724", "H 1.761 2.107 0.581", "H -4.045 -1.101 0.968", "H -4.311 0.047 -0.023"], "the products' complex": ["C 0.452 -1.532 2.135", "O 0.002 -0.421 1.337", "Si -0.907 -0.568 -0.034", "O -2.359 -1.160 0.340", "Si -3.520 -2.330 0.279", "O -0.123 -1.532 -1.063", "Si 0.136 -2.871 -1.987", "O 1.260 1.748 -1.539", "Si 2.134 0.792 -2.585", "O 2.453 2.809 0.675", "O -1.096 0.932 -0.630", "O 0.509 1.968 2.209", "O -1.547 3.027 1.156", "H -0.411 -2.075 2.550", "H 1.060 -1.129 2.955", "H 1.061 -2.215 1.525", "H -4.790 -1.711 -0.162", "H -3.681 -2.913 1.630", "H -3.104 -3.381 -0.681", "H 1.528 -2.823 -2.483", "H -0.810 -2.874 -3.127", "H -0.069 -4.085 -1.162", "H 3.090 1.618 -3.364", "H 1.143 0.171 -3.490", "H 2.884 -0.249 -1.843", "H 1.732 2.164 -0.773", "H 3.327 2.438 0.884", "H 2.576 3.773 0.665", "H -0.267 1.332 -1.016", "H 0.355 1.009 1.911", "H 1.294 2.315 1.672", "H -0.330 2.477 1.875", "H -1.620 2.336 0.459", "H -2.360 2.960 1.681"], "saddle 3": ["C 0.245 2.615 1.612", "O 0.493 1.693 0.531", "Si 0.476 -0.054 0.700", "O 1.343 -0.117 2.062", "Si 1.543 -0.974 3.461", "O -1.122 -0.277 0.841", "Si -2.591 0.151 0.231", "O 1.184 -0.307 -0.727", "Si 1.268 -1.129 -2.152", "O -0.848 1.847 -3.290", "O 0.957 2.790 -1.582", "O 0.452 -2.287 0.920", "O -1.515 -3.436 -0.516", "H 1.147 2.710 2.231", "H -0.592 2.247 2.219", "H -0.019 3.584 1.169", "H 0.232 -1.419 3.984", "H 2.424 -2.140 3.224", "H 2.186 -0.057 4.430", "H -2.525 0.183 -1.251", "H -3.577 -0.861 0.670", "H -2.975 1.489 0.737", "H 2.095 -2.345 -1.973", "H 1.893 -0.236 -3.151", "H -0.095 -1.512 -2.589", "H 0.314 2.424 -2.259", "H -0.482 1.355 -4.042", "H -1.437 1.215 -2.845", "H 1.846 2.565 -1.902", "H 0.733 2.180 -0.448", "H 1.260 -2.787 0.728", "H -0.279 -2.730 0.411", "H -2.383 -3.418 -0.081", "H -1.649 -2.962 -1.352"], "intermediate 3": ["C -3.037 0.193 0.796", "O -2.097 -0.496 -0.052", "Si -0.281 0.043 -0.210", "O -0.072 -0.090 1.401", "Si 0.402 -1.007 2.677", "O -0.797 1.470 -0.792", "Si -0.553 3.086 -0.966", "O -0.101 -1.232 -1.213", "Si 0.902 -2.495 -1.548", "O 1.519 0.464 -0.399", "O 2.592 2.096 1.324", "O 2.278 1.048 -2.820", "O -2.408 -3.040 0.363", "H -2.987 1.260 0.553", "H -4.041 -0.193 0.581", "H -2.784 0.035 1.854", "H -0.280 -2.324 2.628", "H 1.870 -1.214 2.638", "H 0.028 -0.290 3.917", "H 0.062 3.640 0.265", "H -1.869 3.722 -1.202", "H 0.342 3.339 -2.121", "H 1.517 -2.990 -0.293", "H 0.087 -3.565 -2.166", "H 1.965 -2.071 -2.489", "H -1.725 -3.349 0.981", "H 1.938 1.086 0.279", "H 1.860 0.701 -1.321", "H 1.961 2.801 1.546", "H 2.796 1.668 2.172", "H 3.191 0.798 -3.037", "H 2.232 2.004 -2.985", "H -2.310 -3.604 -0.421", "H -2.201 -1.498 0.061"], "saddle 4": ["C 1.470 1.282 1.941", "O 0.201 0.847 1.413", "Si -0.022 0.001 -0.366", "O -0.272 -0.738 -1.979", "Si -1.553 -0.458 -3.018", "O 1.060 1.114 -0.891", "Si 1.954 1.409 -2.243", "O -1.600 0.440 -0.252", "Si -2.566 1.692 0.221", "O 1.101 -2.728 -2.001", "O -1.114 -0.292 3.406", "O 0.519 -1.429 0.236", "O 1.049 -1.948 2.820", "H 2.220 0.484 1.841", "H 1.789 2.168 1.382", "H 1.332 1.535 3.000", "H -1.770 0.997 -3.169", "H -1.152 -1.051 -4.315", "H -2.786 -1.114 -2.530", "H 2.834 2.560 -1.941", "H 1.076 1.743 -3.389", "H 2.779 0.226 -2.587", "H -1.878 2.984 -0.007", "H -3.797 1.627 -0.599", "H -2.916 1.557 1.654", "H 1.978 -2.589 -2.405", "H 0.752 -1.559 1.194", "H 1.215 -2.661 -1.019", "H -1.217 0.267 4.193", "H -2.009 -0.598 3.186", "H -0.341 0.432 2.145", "H 0.469 -1.810 -2.143", "H 0.279 -1.498 3.228", "H 0.915 -2.892 2.991"], "intermediate 4": ["C 1.796 0.926 1.860", "O 0.442 0.900 1.355", "Si -0.081 0.001 -0.220", "O -0.696 -0.814 -1.806", "Si -2.044 -0.323 -2.719", "O 1.340 0.404 -0.905", "Si 2.105 0.648 -2.342", "O -1.353 1.027 -0.363", "Si -1.765 2.601 -0.064", "O 0.404 -3.008 -2.422", "O -1.129 0.469 3.311", "O -0.240 -1.441 0.527", "O 0.174 -1.923 3.211", "H 2.200 -0.094 1.922", "H 2.405 1.535 1.183", "H 1.769 1.382 2.857", "H -1.834 1.060 -3.185", "H -2.059 -1.263 -3.860", "H -3.277 -0.457 -1.921", "H 3.352 1.392 -2.062", "H 1.239 1.435 -3.253", "H 2.429 -0.655 -2.973", "H -0.634 3.494 -0.408", "H -2.932 2.908 -0.920", "H -2.126 2.774 1.361", "H 1.312 -2.848 -2.731", "H -0.023 -1.550 1.482", "H 0.500 -3.582 -1.643", "H -0.964 1.025 4.088", "H -0.752 -0.417 3.524", "H -0.215 0.799 2.140", "H -0.248 -1.717 -2.049", "H 1.089 -1.911 3.535", "H -0.185 -2.780 3.490"], "intermediate 5": ["C -2.255 0.282 -2.220", "O -1.865 0.417 -0.838", "Si -0.168 -0.050 -0.195", "O 0.532 0.506 -1.561", "Si 1.824 0.273 -2.556", "O -0.586 -1.637 -0.153", "Si -1.893 -2.617 0.098", "O 1.511 -0.594 0.497", "Si 1.924 -2.183 0.929", "O 3.087 1.215 1.184", "O -3.068 2.491 0.102", "O -0.462 0.956 1.052", "O 1.234 1.622 3.120", "H -1.867 1.128 -2.804", "H -3.351 0.252 -2.263", "H -1.844 -0.656 -2.605", "H 1.466 0.818 -3.885", "H 3.009 0.989 -2.025", "H 2.130 -1.173 -2.668", "H -2.684 -2.122 1.250", "H -2.745 -2.656 -1.113", "H -1.367 -3.969 0.388", "H 3.301 -2.061 1.458", "H 1.904 -3.050 -0.263", "H 1.014 -2.675 1.982", "H -2.318 1.228 -0.418", "H 2.550 1.564 1.937", "H 3.142 1.934 0.534", "H -2.830 2.661 1.027", "H -4.032 2.371 0.108", "H 0.183 1.086 1.783", "H 2.202 0.166 0.734", "H 1.336 1.010 3.867", "H 0.986 2.472 3.517"], "saddle 5": ["C -1.117 -2.635 -0.484", "O -1.275 -1.212 -0.333", "Si 0.059 -0.093 -0.113", "O 1.142 -0.990 -0.928", "Si 2.727 -1.440 -0.957", "O 0.107 -0.135 1.524", "Si -0.725 -0.721 2.825", "O 1.571 1.290 0.163", "Si 2.105 1.832 1.668", "O -3.593 -0.617 -0.071", "O -0.760 1.125 -0.866", "O 2.511 2.402 -1.970", "O -3.419 1.541 -1.496", "H -2.106 -3.093 -0.352", "H -0.430 -3.028 0.277", "H -0.730 -2.865 -1.486", "H 3.279 -1.460 0.418", "H 2.791 -2.796 -1.546", "H 3.505 -0.496 -1.794", "H -0.125 -0.113 4.032", "H -0.601 -2.196 2.884", "H -2.156 -0.347 2.725", "H 0.993 2.458 2.410", "H 3.144 2.844 1.368", "H 2.695 0.715 2.430", "H -3.775 -0.393 0.858", "H -3.693 0.236 -0.610", "H 1.952 1.727 -0.674", "H -2.434 -0.898 -0.180", "H -0.356 2.004 -0.817", "H 2.981 1.751 -2.517", "H 1.793 2.731 -2.536", "H -2.440 1.462 -1.419", "H -3.620 1.410 -2.436"]}, "run_times": ["search by a learned potential (OrbMol-v2) plus a model of solvation (34 atoms): 1,090 s on 32 vCPUs (AMD EPYC).", "convergence of saddles, with the descents to their ends, by B3LYP-D4 in C-PCM water, in PySCF, 7 runs (34 atoms): 729 to 1,219 s each on 16 vCPUs (AMD EPYC).", "relaxation of the lowest candidates by B3LYP-D4 in C-PCM water, in PySCF, 8 runs (34 atoms): 61 to 1,047 s each on 16 vCPUs (AMD EPYC, Intel Xeon).", "vibrations by B3LYP-D4 in C-PCM water, in PySCF, 12 runs (34 atoms): 861 to 1,392 s each on 32 vCPUs (AMD EPYC, Intel Xeon).", "def2-TZVPD single points in PySCF, in four functionals in SMD water, and in ωB97M-V also in C-PCM and a vacuum, 14 runs (34 atoms): 775 to 1,169 s each on 8 vCPUs (AMD EPYC, Intel Xeon).", "search by a learned potential (OrbMol-v2) plus a model of solvation, 3 runs (13 to 21 atoms): 177 to 310 s each on 16 vCPUs (AMD EPYC, Intel Xeon).", "relaxation of the lowest candidates by B3LYP-D4 in C-PCM water, in PySCF, 2 runs (18 to 21 atoms): 211 to 227 s each on 8 vCPUs (AMD EPYC).", "vibrations by B3LYP-D4 in C-PCM water, in PySCF, 2 runs (18 to 21 atoms): 271 to 472 s each on 16 vCPUs (AMD EPYC, Intel Xeon).", "relaxation of the lowest candidates by B3LYP-D4 in C-PCM water, in PySCF, 3 runs (3 to 13 atoms): 17 to 107 s each on 4 vCPUs (AMD EPYC).", "vibrations by B3LYP-D4 in C-PCM water, in PySCF, 3 runs (3 to 13 atoms): 7 to 149 s each on 4 vCPUs (AMD EPYC, Intel Xeon).", "search by a learned potential (OrbMol-v2) plus a model of solvation, 2 runs (3 to 6 atoms): 10 to 18 s each on 4 vCPUs (AMD EPYC).", "def2-TZVPD single points in PySCF, in four functionals in SMD water, and in ωB97M-V also in C-PCM and a vacuum, 5 runs (3 to 21 atoms): 18 to 458 s each on 4 vCPUs (AMD EPYC, Intel Xeon)."]}